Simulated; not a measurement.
{"formula": "CsAgHfTe2Se", "space_group": "P2_1/m", "property": "relaxed structure and formation energy", "method": {"name": "r²SCAN+rVV10", "program": "dft"}, "notes": ["A learned potential took the relaxation's first steps, and DFT finished it. No distortion of lower symmetry was looked for, except any that an order of spins or orbitals brings, so the crystal may be unstable against one.", "The values with spin–orbit coupling rest on a further run, with no atom moved. All the others leave it out.", "The hull is built from a list of measured and predicted phases of these elements, in the same method. Most of those were relaxed by a learned potential and then loosely by DFT, which in a few left the potential's cell as it was.", "In our tests the cohesive energies of 22 transition metals missed by 0.4 eV per atom on average, and a compound carries its elements' errors in proportion.", "A label such as Te1 counts that element's sites, in the structure's order.", "Our list of phases has no other structure of this formula, so none was compared.", "r²SCAN+rVV10 puts Cu's and Ag's filled d levels too high, so such a compound's gap is typically 0.6 to 1.1 eV too narrow, and can close."], "caution": "Some of these results are doubtful; see the notes after them.", "values": {"formation_energy_eV_per_atom": -1.078, "energy_above_hull_meV_per_atom": 0, "cohesive_energy_eV_per_atom": 4.14, "band_gap_eV": 0.35, "gap_is_direct": false, "least_direct_gap_eV": 0.4, "density_g_per_cm3": 6.68, "volume_Å3_per_atom": 31.21, "magnetic_order": "none", "formation_energy_with_spin_orbit_eV_per_atom": -1.073, "band_gap_with_spin_orbit_eV": 0.3, "least_direct_gap_with_spin_orbit_eV": 0.37, "dimensions_of_bonding": 3, "is_polar": false, "nearest_neighbours_Å": {"Hf–Se": 2.71, "Ag–Te": 2.77, "Cs–Se": 3.61}, "neighbours": {"Cs": "2 Se at 3.61 Å and 6 Te at 3.79 to 4.00 Å", "Ag": "4 Te (1 at 2.77, 2 at 2.84 and 1 at 2.89 Å), 2 Ag at 2.92 Å and 2 Hf at 3.43 Å [AgTe₄ tetrahedron, angles 93 to 119°]", "Hf": "3 Se (1 at 2.71 and 2 at 2.72 Å), 3 Te (1 at 2.84 and 2 at 2.92 Å) and 2 Ag at 3.43 Å [HfSe₃Te₃ octahedron, angles 82 to 104°]", "Te1": "1 Ag at 2.77 Å, 2 Hf at 2.92 Å and 3 Cs (2 at 3.79 and 1 at 3.94 Å)", "Te2": "3 Ag (2 at 2.84 and 1 at 2.89 Å), 1 Hf at 2.84 Å and 3 Cs (2 at 3.80 and 1 at 4.00 Å)", "Se": "3 Hf (1 at 2.71 and 2 at 2.72 Å) and 2 Cs at 3.61 Å"}, "lowest_mixture_of_other_formulas": [{"formula": "Cs2Ag2HfTe4", "space_group": "C222", "share_of_atoms": 0.75, "formation_energy_eV_per_atom": -0.908, "structure_is_by_analogy": true}, {"formula": "HfSe2", "space_group": "P-3m1", "share_of_atoms": 0.25, "formation_energy_eV_per_atom": -1.545, "structure_is_from": "the Materials Project"}], "energy_above_that_mixture_meV_per_atom": -10}, "structure": {"cell": {"a": 9.232, "b": 4.125, "c": 10.729, "beta": 113.56}, "sites": [["Cs", "2e", 0.2355, 0.25, 0.227], ["Ag", "2e", 0.4297, 0.25, 0.8971], ["Hf", "2e", 0.8222, 0.25, 0.3507], ["Te", "2e", 0.3896, 0.25, 0.6268], ["Te", "2e", 0.7632, 0.25, 0.0698], ["Se", "2e", 0.9756, 0.25, 0.6253]], "relaxed_in": "r²SCAN+rVV10", "before_relaxation": {"source": "a calculated one from the Open Quantum Materials Database", "space_group": "P2_1/m", "cell": {"a": 9.345, "b": 4.159, "c": 10.861, "beta": 113.95}, "sites": [["Cs", "2e", 0.2382, 0.25, 0.2289], ["Ag", "2e", 0.4265, 0.25, 0.8939], ["Hf", "2e", 0.8229, 0.25, 0.3495], ["Te", "2e", 0.386, 0.25, 0.6254], ["Te", "2e", 0.7623, 0.25, 0.0698], ["Se", "2e", 0.9769, 0.25, 0.6243]]}}, "notes_on_the_results": {"notes": ["With a gap as narrow as this crystal's, r²SCAN+rVV10 can put the wrong valley lowest, as it does in Ge.", "Through its 4 Te, Ag shares edges with 2 Ag and 2 Hf, and corners with 2 Ag (Ag–Te–Ag 93°) and 1 Hf. Through its 3 Te and 3 Se, Hf shares edges with 2 Ag and 4 Hf, and a corner with 1 Ag. That count leaves out Cs.", "The formation energy is relative to bcc Cs, fcc Ag, hcp Hf, trigonal Te and trigonal Se.", "No moments survive from a start with parallel spins.", "The band gap is indirect, from Γ to the zone-boundary point k = (0, 0, 0.5). The least direct gap lies at Γ. Here k is in the reciprocal axes of the conventional cell.", "Spin–orbit coupling changes the gap by at most a third, and on average narrows the direct gaps by under a third of the least one, so the bands are taken not to be inverted by it."], "on_the_method": {"known_error": "On compounds with a large volume per atom in our tests, it missed measured formation enthalpies by 0.06 eV per atom and volumes by 1.7% on average. Its competing phases and elements may have used any of our builds. Put on one zero, their energies agreed within 0.13 meV per atom in nine of ten, but about one magnetic run in fifty ended in another state."}}, "run_times": {"relaxation_and_ground_state": ["The learned potential PET-MAD, first guess at the structure, which DFT may not use (12 atoms): 14 s on 4 vCPUs (Intel Xeon).", "r²SCAN+rVV10 single point, 4 runs (12 atoms): from 20 s (36 k-points, light settings) to 39 s (24 k-points, spin-polarised) on 4 vCPUs (Intel Xeon), summing to 1.9 min.", "r²SCAN+rVV10 single point, 2 runs (12 atoms): 12 s (120 k-points) and 37 s (128 k-points) on 16 vCPUs (Intel Xeon).", "r²SCAN+rVV10 relaxation (12 atoms, 60 k-points, 6 steps): 21 s on 16 vCPUs (Intel Xeon).", "r²SCAN+rVV10 single point with band energies, 3 runs (12 atoms, 60 k-points): from 9 s (bands at 10 k-points) to 19 s (bands at 125 k-points) on 16 vCPUs (Intel Xeon), summing to 38 s.", "r²SCAN+rVV10+SOC single point with band energies, 2 runs (12 atoms, 36 k-points): 25 s (with a search for the band edges over many further k-points) and 33 s (bands at 13 k-points) on 16 vCPUs (Intel Xeon).", "Together these used 53 vCPU-minutes."]}}